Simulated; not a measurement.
{"formula": "NaFeAs", "space_group": "P4/nmm", "property": "dielectric response", "method": {"name": "r²SCAN finite displacements for the vibrations and the Born charges, by forces and Berry phases, and PBEsol+U (U = 3.5 eV on Fe) perturbation theory for the electronic permittivity, at 0 K, in its magnetic order and averaged over that order's domains", "program": "dft", "known_error": "In our tests on magnetic insulators, nearly all with a U, PBEsol's electronic permittivity on its own structures was typically 17% above the measured one (17 crystals, whose mean errors ran from 5 to 40%), and in CrN, where it stood in as it does here, both permittivities were about 35% above those of one measured film."}, "notes": ["The indices and the reflectance, at normal incidence, hold well below the gap and above the vibrations, and the polarisability is by Clausius and Mossotti's relation. A single permittivity is a mean over directions, and the single index and the reflectance follow from the mean electronic permittivity. The principal indices are listed lowest first, and the birefringence is their spread.", "Tensors have x along a and y in the plane of a and b, and a Born tensor is that of the atom at its site's listed position, with a row for each direction of the field.", "The listed frequencies are harmonic, at Γ and transverse, with each degenerate set given once. Stability away from Γ wasn't calculated.", "The remaining notes are on the crystal's structure and ground state.", "In square sheets of Fe in tetrahedra, r²SCAN gives moments that are too large, and often a gap. Real crystals with such sheets are mostly metals, with smaller moments or, as in FeSe and LiFeAs, no magnetic order.", "r²SCAN can choose the wrong magnetic order, or give one to a crystal that really has none."], "caution": "Some of these results are doubtful; see the notes after them.", "structure": {"origin_choice": 2, "cell": {"a": 4.044, "c": 6.919}, "sites": [["Na", "2c", 0.25, 0.25, 0.3514], ["Fe", "2a", 0.75, 0.25, 0], ["As", "2c", 0.25, 0.25, 0.7939]], "relaxed_in": "r²SCAN", "starting_structure": "a calculated one from the Materials Project"}, "values": {"static_permittivity": 26.3, "electronic_permittivity": 23.0, "ionic_permittivity": 3.24, "refractive_index": 4.8, "principal_refractive_indices": [2.87, 5.516, 5.516], "birefringence": 2.646, "reflectance_below_the_gap": 0.429, "electronic_polarisability_Å3_per_formula_unit": 11.9, "static_permittivity_tensor": [[33.5, 0, 0], [0, 33.5, 0], [0, 0, 11.8]], "electronic_permittivity_tensor": [[30.4, 0, 0], [0, 30.4, 0], [0, 0, 8.24]], "born_charges_e": [{"site": "Na", "mean": 1.26, "tensor": [[1.17, 0, 0], [0, 1.17, 0], [0, 0, 1.44]]}, {"site": "Fe", "mean": 0.49, "tensor": [[0.7, 0, 0], [0, 0.7, 0], [0, 0, 0.06]]}, {"site": "As", "mean": -1.75, "tensor": [[-1.87, 0, 0], [0, -1.87, 0], [0, 0, -1.5]]}], "infrared_active_frequencies_cm-1": [151, 170, 218, 257], "permittivity_that_each_adds": [1.25, 1.17, 0.8, 0.02], "other_optical_frequencies_cm-1": [110, 164, 176, 187, 199, 242], "highest_polar_longitudinal_frequency_cm-1": 258}, "measured": ["Measured: highest zone-centre phonon 281 cm⁻¹ (single crystal, polarised Raman scattering)."], "ground_state": {"method": "r²SCAN", "program": "dft", "energy_above_hull_meV_per_atom": 0, "magnetic_order": "antiferromagnetic"}, "notes_on_the_results": {"notes": ["Perturbation theory here doesn't take r²SCAN with spin, so the electronic permittivity is PBEsol+U's, on the same structure. HSE06 gave no electronic permittivity. The electrons, or their response, did not reach self-consistency. So PBEsol stood in for HSE06, with a U of 3.5 eV on Fe. In our tests PBEsol+U's value was 8 to 34% above HSE06's in seven magnets, and 81% in one with a narrow gap, so it doesn't compare well with another crystal's in HSE06.", "Of the 3.24 that the ions add to the mean permittivity, 1.25 comes from the vibration at 151 cm⁻¹ (kinetic energy 82% Na and 15% Fe), 1.17 from that at 170 cm⁻¹ (82% Na and 16% As) and 0.80 from that at 218 cm⁻¹ (49% Fe and 48% As). The polar vibrations' mean frequency, weighted by what each adds and taken over inverse squares, is 170 cm⁻¹.", "The lowest optical vibration's kinetic energy is 62% As and 28% Fe, and the highest one's 62% Fe and 35% As.", "With so narrow a gap the electronic permittivity can be far off.", "Whether it has a gap depends on its magnetic state, since it is a metal in at least one other that was tried.", "The structure's symmetry forbids piezoelectricity.", "For comparison, the crystal was relaxed again and calculated wholly in PBEsol, with a U of 3.5 eV on Fe. Its volume there is 1.1% larger. Its gap on the k-mesh is then 0.54 eV. That gives a mean electronic permittivity of 27.06 and a static one of 34.3, with the lowest vibration at 113 cm⁻¹. That relaxation, and any run in PBEsol with phonons or Berry phases, count in this record's times, but not in its values.", "The remaining notes are on the crystal's structure and ground state.", "Learned potentials relaxed some other structures of this formula and put them higher, and DFT didn't calculate them, so one may still be lower.", "In its magnetic order, a distortion strains the crystal by up to 1.6%, which is averaged out in the structure that is given."]}, "run_times": {"this_property": ["r²SCAN finite-difference Γ-point phonons with their ground state (12 atoms, 160 k-points, spin-polarised): 2.5 min on 16 vCPUs (AMD EPYC).", "r²SCAN single point with Berry-phase polarisation, 9 runs (12 atoms, 7×7×7 k-mesh, spin-polarised): 12 to 66 s each on 16 vCPUs (AMD EPYC), summing to 6.6 min.", "HSE06 single point (12 atoms, 32 k-points, spin-polarised): 23 s on 16 vCPUs (AMD EPYC).", "HSE06 DFPT permittivity and Born charges with their ground state, stopped by an error, 2 runs (12 atoms, 32 k-points, spin-polarised): 5.8 to 6.6 min each on 32 vCPUs (AMD EPYC).", "PBEsol+U single point, 4 runs (12 atoms, spin-polarised): from 9 s (48 k-points) to 22 s (160 k-points) on 4 vCPUs (AMD EPYC), summing to 64 s.", "PBEsol+U single point with band energies, 3 runs (12 atoms, 160 k-points, spin-polarised): from 10 s (bands at 42 k-points) to 18 s (bands at 108 k-points) on 16 vCPUs (AMD EPYC), summing to 43 s.", "PBEsol+U single point with band energies, 3 runs (12 atoms, 160 k-points, spin-polarised): from 15 s (bands at 6 k-points) to 27 s (bands at 24 k-points) on 4 vCPUs (AMD EPYC), summing to 65 s.", "PBEsol+U DFPT permittivity and Born charges with their ground state (12 atoms, 160 k-points, further k-points of its own for the field's response, spin-polarised): 2.0 min on 16 vCPUs (AMD EPYC).", "PBEsol+U relaxation (12 atoms, 75 k-points, spin-polarised, 5 steps): 9 s on 16 vCPUs (AMD EPYC).", "PBEsol+U DFPT Γ-point phonons, permittivity and Born charges with their ground state (12 atoms, 160 k-points, 640-point k-mesh for the field's response in a reduced basis, spin-polarised): 23 min on 16 vCPUs (AMD EPYC).", "Together these used 16 vCPU-hours."]}}